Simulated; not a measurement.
{"formula": "BaAgMgF7", "space_group": "P2_1/c", "property": "effective masses", "method": {"name": "r²SCAN without spin–orbit coupling or phonons, as the bare bands' conductivity masses, averaged over each edge's carriers at 300 K", "program": "The DFT code and BoltzTraP2 26.3.1"}, "notes": ["A carrier's mass is the harmonic mean over directions.", "The distance to the next band is the least at one k-point, among the states within 0.1 eV of the edge.", "The moments are held in their order, which a real crystal may have lost at 300 K. Another order, even of nearly the same energy, can halve or double a heavy mass.", "Values are capped at 50 mₑ. A heavier mass is only rough, and the interpolation's noise can make it far too light.", "Coordinates of k are in the reciprocal axes of the conventional cell.", "The remaining notes are on the crystal's structure and ground state.", "r²SCAN can choose the wrong magnetic order, or give one to a crystal that really has none."], "caution": "Some of these results are doubtful; see the notes after them.", "structure": {"cell": {"a": 5.609, "b": 10, "c": 9.74, "beta": 92.91}, "sites": [["Ag", "4e", 0.1937, 0.1107, 0.3167], ["Ba", "4e", 0.2677, 0.6779, 0.4973], ["Mg", "4e", 0.3084, 0.1074, 0.6921], ["F", "4e", 0.0214, 0.2119, 0.7529], ["F", "4e", 0.103, 0.0403, 0.1246], ["F", "4e", 0.1351, 0.5493, 0.1205], ["F", "4e", 0.2558, 0.2002, 0.5103], ["F", "4e", 0.3752, 0.561, 0.8778], ["F", "4e", 0.3979, 0.0374, 0.8687], ["F", "4e", 0.4872, 0.2198, 0.2524]], "relaxed_in": "r²SCAN", "starting_structure": "a calculated one from the Materials Project"}, "values": {"electron_mass_mₑ": "over 50", "electron_masses_by_direction_mₑ": {"along a": 22, "along b": "over 50", "normal to the ab plane": "over 50"}, "electron_density_of_states_mass_mₑ": 20, "effective_density_of_conduction_states_at_300_K_per_cm3": 2.2e+21, "conduction_bottom_at": "zone-boundary point k = (0.5, 0.5, 0)", "distance_to_the_next_conduction_band_of_its_spin_eV": 0.0, "hole_mass_mₑ": "over 50", "hole_masses_by_direction_mₑ": {"at 5° from c": "over 50", "along b": "over 50", "at 5° from the normal to the bc plane": "over 50"}, "hole_density_of_states_mass_mₑ": 27, "effective_density_of_valence_states_at_300_K_per_cm3": 3.6e+21, "valence_top_at": "zone-boundary point k = (0.5, 0, 0)", "distance_to_the_next_valence_band_of_its_spin_eV": 0.0}, "ground_state": {"method": "r²SCAN", "program": "dft", "energy_above_hull_meV_per_atom": 31, "magnetic_order": "antiferromagnetic"}, "notes_on_the_results": {"notes": ["Electrons, whose edge lies at the zone-boundary point k = (0.5, 0.5, 0): 21.8 mₑ along a, 300 along b and 920 normal to the ab plane, with a harmonic mean of 60. Their density-of-states mass, with all bands and valleys, is 20.0 mₑ. At the edge's own wavevector, the next band of its spin lies 0.02 eV higher. Among the states within 0.1 eV of the edge, that vertical distance falls to zero.", "Holes, whose edge lies at the zone-boundary point k = (0.5, 0, 0): 97 mₑ at 5° from c, 240 along b and 410 at 5° from the normal to the bc plane, with a harmonic mean of 180. Their density-of-states mass, with all bands and valleys, is 27.2 mₑ. At the edge's own wavevector, the next band of its spin lies 0.04 eV lower. Among the states within 0.1 eV of the edge, that vertical distance falls to zero.", "HSE06 puts the valence top at zone-boundary point k = (0, 0.5, 0), so the holes' masses may differ from these.", "The gap of these bands, 1.33 eV, is well under HSE06's, 2.88, so their edges may be other states than the real ones, or have other shapes.", "The remaining notes are on the crystal's structure and ground state.", "Without a U, the gap in r²SCAN of a compound with moments on an open d shell can be several times too narrow."], "on_the_method": {"known_error": "We have no test on magnets or on bands as narrow as its electrons' and holes', whose masses depend strongly on the functional, and whose real carriers often hop as small polarons."}}, "run_times": {"this_property": ["r²SCAN single point with band energies, 7 runs (40 atoms, 84 k-points, spin-polarised): from 66 s (bands at 1 k-point) to 5.2 min (bands at 160 k-points) on 16 vCPUs (AMD EPYC), summing to 24 min.", "BoltzTraP2, band interpolation and Boltzmann transport (40 atoms, 20 bands, 38 irreducible k-points): 7 s on 4 vCPUs (AMD EPYC).", "Together these used 6.3 vCPU-hours."]}}